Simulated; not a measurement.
{"formula": "MgPd5P", "space_group": "P4/mmm", "property": "Bader charges", "method": {"name": "r²SCAN, with Bader's analysis of the density", "program": "our DFT code", "known_error": "In our tests on over 100 crystals, our DFT code's and VASP's mean charges of an element differed by 0.01 e in the median, and by about 0.3 e at most, in perchlorates, where our DFT code's match a calculation with all the electrons."}, "notes": ["Sites are numbered by element in the order of the structure's list, and are given only where an element's atoms differ by 0.05 e or more.", "A Bader charge is not an oxidation state: in a salt it's usually smaller, and in an alloy it also counts how the atoms share the space.", "Our own script averages the atoms' charges, and gives any maximum of the density on a bond between two like atoms of a non-metal or metalloid to those atoms.", "Electrons between the atoms, as in an electride, count as an atom's unless the density has a maximum there."], "values": {"mean_charges_e": {"Mg": 1.62, "Pd": -0.34, "P": 0.08}, "charges_of_unlike_sites_e": {"Pd1": -0.63, "Pd2": -0.27}, "mean_basin_volumes_Å3": {"Mg": 5.4, "Pd": 17.6, "P": 12.2}}, "structure": {"cell": {"a": 3.907, "c": 6.909}, "sites": [["Mg", "1a", 0, 0, 0], ["Pd", "1c", 0.5, 0.5, 0], ["Pd", "4i", 0, 0.5, 0.2962], ["P", "1d", 0.5, 0.5, 0.5]], "relaxed_in": "r²SCAN", "starting_structure": "a calculated one from the Materials Project"}, "ground_state": {"method": "r²SCAN", "program": "our DFT code", "energy_above_hull_meV_per_atom": 0, "magnetic_order": "none"}, "run_times": {"this_property": ["Our DFT code, r²SCAN single point with Bader charges (7 atoms, 810 k-points): 11 s on 4 vCPUs (AMD EPYC)."]}}